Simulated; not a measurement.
{"formula": "TaAuAl", "space_group": "I4mm", "property": "Bader charges", "method": {"name": "r²SCAN, with Bader's analysis of the density", "program": "our DFT code", "known_error": "In our tests on over 100 crystals, our DFT code's and VASP's mean charges of an element differed by 0.01 e in the median, and by about 0.3 e at most, in perchlorates, where our DFT code's match a calculation with all the electrons."}, "notes": ["A Bader charge is not an oxidation state: in a salt it's usually smaller, and in an alloy it also counts how the atoms share the space.", "Our own script averages the atoms' charges, and gives any maximum of the density on a bond between two like atoms of a non-metal or metalloid to those atoms.", "Electrons between the atoms, as in an electride, count as an atom's unless the density has a maximum there.", "The values leave out spin–orbit coupling."], "values": {"mean_charges_e": {"Ta": 0.31, "Au": -1.48, "Al": 1.17}, "mean_basin_volumes_Å3": {"Ta": 18.0, "Au": 22.2, "Al": 9.2}}, "structure": {"cell": {"a": 2.969, "c": 11.201}, "sites": [["Ta", "2a", 0, 0, 0], ["Au", "2a", 0, 0, 0.3183], ["Al", "2a", 0, 0, 0.6671]], "relaxed_in": "r²SCAN", "starting_structure": "a calculated one from the Alexandria database"}, "ground_state": {"method": "r²SCAN", "program": "our DFT code", "energy_above_hull_meV_per_atom": 86, "magnetic_order": "none"}, "run_times": {"this_property": ["Our DFT code, r²SCAN single point with Bader charges (3 atoms, 4,096 k-points): 21 s on 4 vCPUs (Intel Xeon)."]}}